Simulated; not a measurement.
{"formula": "C18H34Ge4S2", "space_group": "P-1", "property": "band gap", "method": {"name": "HSE06, without phonons or spin–orbit coupling, but for the values that name the coupling", "program": "dft", "known_error": ""}, "notes": ["Coordinates of k are in the reciprocal axes of the conventional cell."], "structure": {"cell": {"a": 6.633, "b": 8.369, "c": 12.243, "alpha": 92.22, "beta": 95.35, "gamma": 111.97}, "sites": [["Ge", "2i", 0.2074, 0.4632, 0.2443], ["Ge", "2i", 0.2599, 0.7429, 0.3306], ["C", "2i", 0.0497, 0.7333, 0.4348], ["C", "2i", 0.0692, 0.9822, 0.0424], ["C", "2i", 0.1058, 0.6724, 0.793], ["C", "2i", 0.2134, 0.8714, 0.2082], ["C", "2i", 0.2946, 0.0405, 0.0583], ["C", "2i", 0.3375, 0.3348, 0.3383], ["C", "2i", 0.3409, 0.5053, 0.1073], ["C", "2i", 0.3742, 0.9769, 0.1508], ["C", "2i", 0.439, 0.1206, 0.6067], ["H", "2i", 0.0598, 0.8629, 0.4599], ["H", "2i", 0.1164, 0.3429, 0.6032], ["H", "2i", 0.083, 0.6723, 0.5078], ["H", "2i", 0.1254, 0.7812, 0.851], ["H", "2i", 0.1889, 0.5951, 0.8322], ["H", "2i", 0.1839, 0.7223, 0.7202], ["H", "2i", 0.2669, 0.5769, 0.0556], ["H", "2i", 0.2605, 0.3123, 0.4142], ["H", "2i", 0.3123, 0.2104, 0.2959], ["H", "2i", 0.3245, 0.1286, 0.6631], ["H", "2i", 0.3141, 0.3822, 0.063], ["H", "2i", 0.3989, 0.1265, 0.0048], ["H", "2i", 0.4001, 0.1669, 0.5286], ["H", "2i", 0.419, -0.0143, 0.5929], ["H", "2i", 0.4534, 0.9912, 0.8246], ["H", "2i", 0.4833, 0.4205, 0.8769], ["H", "2i", 0.487, 0.5929, 0.6409], ["S", "2i", 0.0392, 0.1502, 0.8546]], "relaxed_in": "r²SCAN+rVV10", "starting_structure": "a measured one from the Crystallography Open Database"}, "values": {"band_gap_eV": 3.18, "gap_type": "indirect", "valence_top_at": "zone-boundary point k = (0, 0.5, −0.5)", "conduction_bottom_at": "zone-boundary point k = (0.5, 0, 0)", "least_direct_gap_eV": 3.25, "least_direct_gap_at": "zone-boundary point k = (0.5, −0.5, 0)", "band_gap_with_spin_orbit_eV": 3.18}, "ground_state": {"method": "r²SCAN+rVV10", "program": "dft", "energy_above_hull_meV_per_atom": 136, "band_gap_eV": 2.57, "magnetic_order": "none"}, "notes_on_the_results": {"notes": ["Spin–orbit coupling doesn't change the gap in r²SCAN on this structure, and so is taken not to change HSE06's.", "The remaining notes are on the crystal's structure and ground state.", "Its volume ends 5% smaller than in the measured structure from which it began. The calculation leaves out thermal and zero-point expansion."]}, "run_times": {"this_property": ["HSE06 single point with band energies (58 atoms, 18 k-points, bands at 6 k-points): 32 s on 32 vCPUs (Intel Xeon).", "r²SCAN single point, 2 runs (58 atoms): 6 s (18 k-points) and 27 s (80 k-points) on 16 vCPUs.", "r²SCAN single point with band energies, 2 runs (58 atoms, 18 k-points): 10 s (bands at 44 k-points) and 31 s (bands at 53 k-points) on 16 vCPUs.", "r²SCAN+SOC single point with band energies (58 atoms, 18 k-points, with a search for the band edges over many further k-points): 15 s on 16 vCPUs (AMD EPYC).", "Together these used 41 vCPU-minutes.", "Of these, the runs added for a study of the band edges with spin–orbit coupling (methods run: r²SCAN, r²SCAN+SOC) used 24 vCPU-minutes.", "A calculation may also rest on runs that weren't added for it."]}}